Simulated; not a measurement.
{"formula": "CrPaAsO6", "space_group": "P-31c", "property": "Bader charges", "method": {"name": "r²SCAN+U (U = 1 eV on Cr), with Bader's analysis of the density", "program": "our DFT code", "known_error": "In our tests on over 100 crystals, our DFT code's and VASP's mean charges of an element differed by 0.01 e in the median, and by about 0.3 e at most, in perchlorates, where our DFT code's match a calculation with all the electrons."}, "notes": ["A Bader charge is not an oxidation state: in a salt it's usually smaller, and in an alloy it also counts how the atoms share the space.", "Our own script averages the atoms' charges, and gives any maximum of the density on a bond between two like atoms of a non-metal or metalloid to those atoms.", "Electrons between the atoms, as in an electride, count as an atom's unless the density has a maximum there.", "The values leave out spin–orbit coupling.", "The remaining notes are on the crystal's structure and ground state.", "Few compounds of Pa have been made, so a missing competing phase is likelier than usual.", "r²SCAN+U can choose the wrong magnetic order, or give one to a crystal that really has none."], "caution": "The crystal's structure or ground state is in some doubt; see the notes after the results.", "values": {"mean_charges_e": {"Cr": 1.84, "Pa": 2.93, "As": 2.2, "O": -1.16}, "mean_basin_volumes_Å3": {"Cr": 7.8, "Pa": 15.4, "As": 9.1, "O": 12.0}}, "structure": {"cell": {"a": 5.254, "c": 8.707}, "sites": [["Cr", "2c", "1/3", "2/3", 0.25], ["Pa", "2d", "2/3", "1/3", 0.25], ["As", "2b", 0, 0, 0], ["O", "12i", 0.0263, 0.337, 0.1246]], "relaxed_in": "r²SCAN+U (U = 1 eV on Cr)", "starting_structure": "a calculated one from the Alexandria database"}, "ground_state": {"method": "r²SCAN+U", "program": "our DFT code", "energy_above_hull_meV_per_atom": 339, "magnetic_order": "ferromagnetic"}, "notes_on_the_results": {"notes": ["The remaining notes are on the crystal's structure and ground state.", "The crystal comes out as a metal with its U, which suits insulators: a U favours moments, and an order of charges or orbitals that would open a gap can be missed."]}, "run_times": {"this_property": ["Our DFT code, r²SCAN+U single point with Bader charges (18 atoms, 600 k-points, spin-polarised): 64 s on 16 vCPUs (Intel Xeon)."]}}